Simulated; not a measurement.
{"film": "amorphous In–Al–Zn oxide (In:Al:Zn = 3:1:2)", "defect": "one added H", "series": "Added H atoms in amorphous In–Al–Zn oxide (In:Al:Zn = 3:1:2), from site to site", "method": "Plane-wave PAW DFT in our DFT code, at the one k-point (¼, ¼, ¼) and at the film's own fixed lattice. r²SCAN found the structures, with the middle of a smooth cutoff at 330 eV in the searches and then at 540 eV. HSE06, DD-PBE0 and HISS are single points at those structures, at 510 eV. DD-PBE0 has 1/ε∞ = 0.274 of exact exchange, by the film's calculated ε∞, and HISS is a double range-separated hybrid. An even number of electrons was relaxed without spin, and then tested for a lower magnetic state in r²SCAN, but in the hybrids only at saddles with a narrow gap. \"HSE06, relaxed\" is no single point, but has each structure converged again in HSE06. At each charge DFT relaxed starting structures about the site, and for a full shell that stayed there a learned potential proposed more. The lowest form at the site was taken, which needn't be the lowest in the cell. Where hops were searched, it then settled, step by step, into any lower minimum that it reaches with its electrons kept, either over less than 0.2 eV or, if that minimum is no hop away, by a way no higher than its lowest hop. Values are for the settled form unless they say otherwise. H was searched throughout one sphere, of radius 3.5 Å about an O, so its forms lie at different places. At +1 it's a hydroxyl. At −1 it was searched as H⁻ on metal, and separately as a hydroxyl beside two electrons that metals trap within 4.2 Å of the H, and a level takes the lower of those in each method unless it says otherwise. That second search mostly began by drawing two metals together as the O between them made way, or by making room for a lone pair on any Sn, Sb or Ge. It had no learned potential, hops or settling, so how fast its form arises is unknown, and charge 0 wasn't started from it. A hop moves an O or H by over 1.5 Å to another site, or changes what an H is bonded to. It keeps any trapped electrons at every minimum and saddle on its way, and in r²SCAN has a barrier back of at least 0.15 eV. Its barrier is r²SCAN's highest saddle over the start, with no zero-point energy or correction for images. Where it has several, those within 0.1 eV of that one were tested too, and some lower ones, as where its prefactor is large. Its rate adds the waiting time over any of them that lengthens the wait by a quarter or more in some method. An untested one may still be the slowest. A rate is along that one way, and counts no time in any minimum but the start. A hop's end may fall further. A single hop may be undone, so these aren't the activation energies of diffusion. Climbing-image nudged elastic bands (NEBs) ran towards the likeliest neighbouring minima. A saddle was sought at each hump, and any that converged was relaxed down both sides, until saddles, or NEBs with no hump, joined the two ends, or a few rounds had run. The lowest hops found are given, with each sort of end in turn. Rates are from harmonic transition-state theory with quantum modes and no thermal expansion, times Skodje and Truhlar's tunnelling factor for a parabolic barrier. A prefactor is one saddle's rate divided by exp(−barrier/kT), so it includes the zero-point energy, which the barrier leaves out. Every method's rate has r²SCAN's prefactor, in which any other mode within 15 cm⁻¹ of zero counts as 15. The modes are the whole cell's, at the lower cutoff. Structures and charges are r²SCAN's. A metal counts as bonded to O and to H within 2.65 and 2.45 Å for In, 2.35 and 2.2 Å for Al and 2.5 and 2.25 Å for Zn. A bond to O is broken or made if it passes that by 0.15 Å on both sides. Coordinates are in Å from the O, the vacant site, the H or the middle of two H.", "film's_making": "The film is modelled by 6 cubic and periodic cells of 154 atoms, with no surface and no hydrogen of their own. They're fully oxidised (In at +3, Al at +3, Zn at +2), so no cation dopes them, and they have no carriers. A learned potential cooled each from a melt, at 30 K/ps from 1,900 to 700 K, at no pressure. Its cations began mixed at random, and cells so small can't show whether they would separate. r²SCAN relaxed the cells to zero pressure, though a cube keeps a shear stress, mostly of 1 to 2 GPa, and aged them: it put a vacancy (neutral, and +2) or a proton at each O, or a hydride beside each metal atom, relaxed, undid that and relaxed again, and kept forms that were over 0.04 eV lower with no O–O or metal–metal bond. A wider search can still find lower ones. A sputtered or ALD film isn't made so, and its structure may differ.", "known_errors": "A random sample of defects was repeated, across some tens of amorphous oxides of In or Sn with various other cations. At the same structures, 55 r²SCAN barriers differed in VASP by 0.04 eV (root mean square; 5% of their mean). Against the RPA at the same structures, 227 barriers differed by 14% of their mean in r²SCAN, 8% in HSE06, 7% in DD-PBE0 and 18% in HISS (root mean squares). On average r²SCAN's were 7% lower, and HISS's 7% higher. The following tests are of the same methods in amorphous In–Ga–Zn oxides, and not in this film. At 34 sites r²SCAN's search was repeated with twice the effort and another seed. Of their 50 lowest barriers, 37 stayed within 0.05 eV. The rest moved by a median of 24%, and three several-fold, mostly as the defect began in another form. At the full cutoff and with opposite finite differences, 12 hops' r²SCAN prefactors moved by 0.08 of a decade (root mean square; 20%), but the harmonic approximation itself wasn't tested. Converged again in cells eight times as large, in r²SCAN at the lower cutoff, 61 barriers moved by 0.10 eV (root mean square; 12% of their mean), and most where the defect rearranges the film widely. Nine more had saddles whose filled level lay over r²SCAN's conduction edge or within 0.3 eV of it, and at least four of those ionised. Even with their electrons kept at the defect, the nine fell by 25% on average (17% in HSE06 at those structures), and two by over 75%. ", "lab_check": "Nothing that this method gives for defects in this film has been checked against measurements. Against six measured amorphous oxides with Sn or Mg, HSE06's gaps were on average 31% too narrow, and HISS's and DD-PBE0's 12 and 15% off (root mean squares). What follows is of the same method in oxides of In, Ga and Zn alone. We found no measurement of single hops in a film, or of H⁻'s, so only H⁺'s long-range diffusion was tested. For H⁺ in crystalline In₂O₃, HSE06's diffusivity at 450 °C was 6 times the measured one, within our bar of 30 times, but its activation energy was 44% (0.21 eV) too high, which misses our bar of 25%. In amorphous InGaZnO₄, HSE06's diffusivity (a geometric mean of eight cells) was off from four measured ones by a factor of 12 (from the logarithms' root mean square), within the bar of 30, being about 12 times too low at 100 °C and 19 times too high at 400. Its activation energy was 54% (0.44 eV) over the slope through those four, which misses the bar of 25%, and the other methods' were 46 to 68% over. The search was widened after the first comparison, in which HSE06 had a factor of 14 and 61%. The four are from one study, by way of a later paper's figure, of films rich in H whose ratio we took to be 1:1:1, and don't lie on one line: deuterium's slope up to 200 °C is 0.89 eV, and H's from 300 °C is 1.29. In crystalline ZnO, where we set no bar as measured slopes disagree, HSE06's diffusivity at 300 °C was about 85 times two measured ones, which traps may lower. Models of films' anneals and transistors' drift that were built on like calculations have missed their tests against measurements.", "cell": {"atoms": "In33 Al11 Zn22 O88", "side_Å": 12.46, "film's_density_g/cm³": 5.88}, "site": "cell 4, site 86, an O that was chosen at random, apart from its cell's others", "charges": [{"charge": "+1", "start": {"hydrogen_is": "a hydroxyl", "hydrogen": [{"nearest_O_Å": 1.001, "next_O_Å": 1.64, "between_those_O_Å": 2.64, "nearest_O's_metals": "Al at 1.88 Å (5 O), In at 2.17 Å (6 O)", "Bader_charge_e": 0.63}]}, "search": "48 relaxations at neighbouring places, 38 NEBs and 47 saddles", "hops": [{"hop": "the proton moves to another O", "saddles_on_the_way": 2, "H_moves_Å": [0.95], "film's_change": {"furthest_move": "O by 1.05 Å", "move_over_0.5_Å": "2 O and 1 In", "bonds_broken": "3 In–O", "bonds_made": "1 In–O and 1 Al–O"}, "saddle": {"its_unstable_mode_moves_most": "O", "hydrogen": [{"nearest_O_Å": 0.993, "next_O_Å": 1.71, "between_those_O_Å": 2.58, "nearest_O's_metals": "Al at 1.83 Å (4 O), In at 2.22 Å (6 O), Zn at 2.32 Å (4 O)", "Bader_charge_e": 0.62}], "moving_O's_metals": "Al at 1.76 Å (4 O), In at 2.09 Å (6 O)", "atoms_within_3.5_Å_of_the_moving_O_xyz": "O 0.00 0.00 0.00; Al 1.40 0.98 -0.44; In -0.41 -2.04 -0.21; Al -0.29 -0.16 2.48; H -0.12 0.60 -2.54; O 0.65 1.32 2.31; O 1.03 1.75 -2.01; Zn -1.99 1.88 0.85; O -0.64 -1.93 2.04; O 2.80 -0.11 -0.68; O -1.97 0.41 2.06; O -2.40 -1.65 -1.29; O 1.81 -2.62 0.18; Zn -3.01 0.20 -1.08; O 2.20 2.38 0.37; O -0.43 0.07 -3.33", "imaginary_wavenumber_cm⁻¹": 108}, "end": {"hydrogen_is": "a hydroxyl", "hydrogen": [{"nearest_O_Å": 1.01, "next_O_Å": 1.55, "between_those_O_Å": 2.54, "nearest_O's_metals": "Al at 1.76 Å (4 O), Al at 1.85 Å (5 O)", "Bader_charge_e": 0.64}]}, "end_over_the_start_eV": {"r²SCAN": 0.12, "HSE06": 0.01, "DD-PBE0": -0.01, "HISS": -0.11, "HSE06, relaxed": 0.0}, "barrier_eV": {"r²SCAN": 0.49, "HSE06": 0.51, "DD-PBE0": 0.5, "HISS": 0.48, "HSE06, relaxed": 0.48}, "barrier's_range_across_methods": {"eV": 0.03, "percent_of_their_mean": 6}, "zero-point_change_eV": -0.01, "rates": {"100 °C": {"prefactor_THz": 33.0, "log10_of_the_rate_per_second": {"r²SCAN": 7.0, "HSE06": 6.7, "DD-PBE0": 6.7, "HISS": 7.0, "HSE06, relaxed": 7.1}, "range_in_decades": 0.4, "H's_rate_over_D's": 1.0}, "250 °C": {"prefactor_THz": 36.0, "log10_of_the_rate_per_second": {"r²SCAN": 8.9, "HSE06": 8.7, "DD-PBE0": 8.7, "HISS": 8.9, "HSE06, relaxed": 8.9}, "range_in_decades": 0.3, "H's_rate_over_D's": 1.0}, "400 °C": {"prefactor_THz": 37.0, "log10_of_the_rate_per_second": {"r²SCAN": 9.9, "HSE06": 9.8, "DD-PBE0": 9.8, "HISS": 9.9, "HSE06, relaxed": 10.0}, "range_in_decades": 0.2, "H's_rate_over_D's": 1.0}}}, {"hop": "the proton moves to another O", "saddles_on_the_way": 1, "at_the_highest": "a rearrangement on the way", "H_moves_Å": [0.43], "film's_change": {"furthest_move": "Al by 1.35 Å", "move_over_0.5_Å": "1 Al, 5 O and 3 Zn", "bonds_broken": "3 In–O, 1 Al–O and 2 Zn–O", "bonds_made": "1 In–O, 1 Al–O and 4 Zn–O"}, "saddle": {"its_unstable_mode_moves_most": "Al", "hydrogen": [{"nearest_O_Å": 1.002, "next_O_Å": 1.75, "between_those_O_Å": 2.73, "nearest_O's_metals": "Al at 1.96 Å (5 O), In at 2.19 Å (6 O), Al at 2.22 Å (4 O)", "Bader_charge_e": 0.63}], "moving_O's_metals": "Al at 1.75 Å (4 O), Zn at 1.86 Å (4 O)", "atoms_within_3.5_Å_of_the_moving_O_xyz": "O 0.00 0.00 0.00; Al 0.66 -1.29 0.99; Zn -1.45 0.73 0.90; Al -0.61 -0.22 -2.70; O 0.19 -2.78 0.17; Zn 0.95 2.49 1.14; O 2.40 -1.33 1.24; Zn -0.05 2.53 -1.67; O 2.25 -1.16 -1.67; O 2.43 1.88 0.05; O 0.24 -1.41 2.72; O 0.53 1.07 -2.84; O -0.70 2.13 2.23; O -2.76 -1.59 -0.07; O -2.94 1.59 0.03; O -0.64 -1.97 -2.62; Zn 1.09 -2.61 -1.80; In 3.35 -0.13 -0.13", "imaginary_wavenumber_cm⁻¹": 177}, "end": {"hydrogen_is": "a hydroxyl", "hydrogen": [{"nearest_O_Å": 1.009, "next_O_Å": 1.6, "between_those_O_Å": 2.58, "nearest_O's_metals": "Al at 1.83 Å (4 O), In at 2.18 Å (5 O), Zn at 2.26 Å (4 O)", "Bader_charge_e": 0.65}]}, "end_over_the_start_eV": {"r²SCAN": 0.22, "HSE06": 0.08, "DD-PBE0": 0.06, "HISS": -0.03, "HSE06, relaxed": 0.08}, "barrier_eV": {"r²SCAN": 1.1, "HSE06": 1.03, "DD-PBE0": 1.02, "HISS": 0.97, "HSE06, relaxed": 1.01}, "barrier's_range_across_methods": {"eV": 0.13, "percent_of_their_mean": 13}, "zero-point_change_eV": 0.0, "rates": {"100 °C": {"prefactor_THz": 68.0, "log10_of_the_rate_per_second": {"r²SCAN": -1.0, "HSE06": -0.1, "DD-PBE0": 0.1, "HISS": 0.8, "HSE06, relaxed": 0.2}, "range_in_decades": 1.8, "H's_rate_over_D's": 1.1}, "250 °C": {"prefactor_THz": 78.0, "log10_of_the_rate_per_second": {"r²SCAN": 3.3, "HSE06": 4.0, "DD-PBE0": 4.1, "HISS": 4.6, "HSE06, relaxed": 4.2}, "range_in_decades": 1.3, "H's_rate_over_D's": 1.0}, "400 °C": {"prefactor_THz": 82.0, "log10_of_the_rate_per_second": {"r²SCAN": 5.7, "HSE06": 6.2, "DD-PBE0": 6.3, "HISS": 6.7, "HSE06, relaxed": 6.4}, "range_in_decades": 1.0, "H's_rate_over_D's": 1.0}}}], "notes": ["The search ended while the defect was still finding lower forms, so few of this one's hops were tried."]}, {"charge": "−1", "start": {"hydrogen_is": "H on metal", "hydrogen": [{"nearest_O_Å": 2.491, "its_metals": "Zn at 1.67 Å (3 O), Zn at 1.67 Å (3 O)", "Bader_charge_e": -0.41}]}, "search": "22 relaxations at neighbouring places, 14 NEBs and 15 saddles", "ionising": "It can give electrons to the conduction band, as it becomes a hydroxyl. In r²SCAN the lowest such way found has its top 1.84 eV over the start. That is only an upper bound, and has no rate, since the band lies well over its true edge at this k-point.", "hops": [{"hop": "from H on metal to a hydroxyl", "saddles_on_the_way": 1, "H_moves_Å": [2.29], "film's_change": {"furthest_move": "Al by 1.11 Å", "move_over_0.5_Å": "1 Al, 3 O, 1 In and 1 Zn", "bonds_broken": "1 In–O and 3 Zn–O", "bonds_made": "4 In–O and 2 Al–O"}, "saddle": {"its_unstable_mode_moves_most": "H", "hydrogen": [{"nearest_O_Å": 1.358, "next_O_Å": 2.63, "between_those_O_Å": 2.96, "nearest_O's_metals": "Al at 1.77 Å (4 O), In at 2.07 Å (6 O)", "its_metals": "Zn at 1.73 Å (3 O), Zn at 1.76 Å (3 O)", "Bader_charge_e": 0.02}], "atoms_within_3.5_Å_of_the_moving_H_xyz": "H 0.00 0.00 0.00; O 0.21 -0.28 1.31; Zn 0.05 1.70 -0.32; Zn -0.52 -0.35 -1.64; Al 1.92 -0.74 1.17; O 2.47 -0.72 -0.54; O -2.61 -0.44 -1.25; In -1.43 -0.45 2.56; O -0.06 -2.28 -1.97; O 0.15 2.77 1.32; O -1.47 2.62 -1.04; O 1.64 -2.52 1.30; O 2.73 0.65 1.82; Zn 1.33 1.75 2.52; O -2.70 1.36 1.67; In 1.88 -2.77 -0.98", "imaginary_wavenumber_cm⁻¹": 1057}, "end": {"hydrogen_is": "a hydroxyl", "hydrogen": [{"nearest_O_Å": 0.987, "next_O_Å": 2.44, "between_those_O_Å": 2.83, "nearest_O's_metals": "Al at 1.95 Å (6 O), In at 2.15 Å (6 O)", "Bader_charge_e": 0.51}], "trapped_electrons": {"of_the_highest_filled_level": "Zn with 3 O has 19% (and gains 0.50 e), Zn with 3 O has 18% (and gains 0.50 e)", "closest_of_those_metals": "Zn–Zn at 2.40 Å, against 2.89 in the perfect film"}}, "end_over_the_start_eV": {"r²SCAN": 0.48, "HSE06": 0.62, "DD-PBE0": 0.69, "HISS": 0.98}, "barrier_eV": {"r²SCAN": 1.45, "HSE06": 1.57, "DD-PBE0": 1.62, "HISS": 1.84, "HSE06, relaxed": 1.56}, "barrier's_range_across_methods": {"eV": 0.39, "percent_of_their_mean": 24}, "zero-point_change_eV": -0.13, "rates": {"100 °C": {"prefactor_THz": 5400.0, "log10_of_the_rate_per_second": {"HSE06": -5.5, "DD-PBE0": -6.1, "HISS": -9.1, "HSE06, relaxed": -5.3}, "range_in_decades": 3.8, "H's_rate_over_D's": 3.0}, "250 °C": {"prefactor_THz": 1800.0, "log10_of_the_rate_per_second": {"HSE06": 0.2, "DD-PBE0": -0.3, "HISS": -2.4, "HSE06, relaxed": 0.3}, "range_in_decades": 2.7, "H's_rate_over_D's": 2.0}, "400 °C": {"prefactor_THz": 1200.0, "log10_of_the_rate_per_second": {"HSE06": 3.3, "DD-PBE0": 3.0, "HISS": 1.3, "HSE06, relaxed": 3.4}, "range_in_decades": 2.1, "H's_rate_over_D's": 1.7}}, "notes": ["At the saddle, in r²SCAN, the highest filled level lies over the conduction edge or within 0.3 eV of it, so in a larger cell the band may take its electrons.", "At the end, in r²SCAN and HSE06, the highest filled level lies over the conduction edge or within 0.3 eV of it, so in a larger cell the band may take its electrons.", "At the end, relaxing in HSE06 led to another structure, with a move of 0.6 Å, so that has no value.", "Its prefactor is unusually large, as the modes are much softer at the saddle. The harmonic rate may be too high."]}, {"hop": "H moves among the metals", "saddles_on_the_way": 1, "H_moves_Å": [5.4], "film's_change": {"furthest_move": "Zn by 0.78 Å", "move_over_0.5_Å": "2 Zn", "bonds_broken": "1 In–O and 1 Zn–O", "bonds_made": "2 Zn–O"}, "saddle": {"its_unstable_mode_moves_most": "H", "hydrogen": [{"nearest_O_Å": 2.31, "its_metals": "Zn at 1.71 Å (4 O)", "Bader_charge_e": -0.46}], "atoms_within_3.5_Å_of_the_moving_H_xyz": "H 0.00 0.00 0.00; Zn -0.47 -0.70 -1.49; O -2.16 -0.78 -0.30; O 1.23 0.41 -1.95; Zn 0.42 2.01 -1.20; Al -2.25 0.97 0.04; Zn -1.47 -1.92 1.26; O 0.94 2.51 0.82; O -1.87 1.22 1.75; O -1.57 2.26 -0.98; O 0.27 -2.05 2.11; O 2.59 0.40 1.44; In 3.00 -0.06 -0.79; O -0.55 -2.46 -2.36; Zn 1.68 -2.89 0.94", "imaginary_wavenumber_cm⁻¹": 280}, "end": {"hydrogen_is": "H on metal", "hydrogen": [{"nearest_O_Å": 2.37, "its_metals": "Zn at 1.66 Å (3 O), Zn at 1.78 Å (4 O)", "Bader_charge_e": -0.47}]}, "end_over_the_start_eV": {"r²SCAN": 0.84, "HSE06": 0.77, "DD-PBE0": 0.76, "HISS": 0.73, "HSE06, relaxed": 0.75}, "barrier_eV": {"r²SCAN": 1.52, "HSE06": 1.52, "DD-PBE0": 1.53, "HISS": 1.65, "HSE06, relaxed": 1.5}, "barrier's_range_across_methods": {"eV": 0.15, "percent_of_their_mean": 10}, "zero-point_change_eV": -0.07, "rates": {"100 °C": {"prefactor_THz": 190.0, "log10_of_the_rate_per_second": {"r²SCAN": -6.2, "HSE06": -6.2, "DD-PBE0": -6.4, "HISS": -8.0, "HSE06, relaxed": -6.0}, "range_in_decades": 2.0, "H's_rate_over_D's": 1.8}, "250 °C": {"prefactor_THz": 140.0, "log10_of_the_rate_per_second": {"r²SCAN": -0.5, "HSE06": -0.5, "DD-PBE0": -0.6, "HISS": -1.8, "HSE06, relaxed": -0.3}, "range_in_decades": 1.4, "H's_rate_over_D's": 1.5}, "400 °C": {"prefactor_THz": 120.0, "log10_of_the_rate_per_second": {"r²SCAN": 2.7, "HSE06": 2.7, "DD-PBE0": 2.6, "HISS": 1.7, "HSE06, relaxed": 2.8}, "range_in_decades": 1.1, "H's_rate_over_D's": 1.4}}}]}], "note_on_the_runs": "A run of rough relaxations has up to four, with the time of all and the steps of the longest.", "run_times": ["rough r²SCAN relaxations of a search, in our DFT code, 20 runs (155 atoms): 106 to 1,731 s each on 4 vCPUs (AMD EPYC, Intel Xeon).", "rough r²SCAN bands, with their saddles and descents, in our DFT code, 52 runs (155 atoms): 242 to 7,206 s each on 4 vCPUs (AMD EPYC, AMD EPYC 9755, Intel Xeon).", "r²SCAN saddle search and single point, in our DFT code, 5 runs (155 atoms): 168 to 324 s each on 8 vCPUs (AMD EPYC, Intel Xeon).", "single points in HSE06, DD-PBE0, HISS, with the search for lower states, in our DFT code, 8 runs (155 atoms): 35 to 87 s each on one H100.", "HSE06 saddle search and single point, in our DFT code, 4 runs (155 atoms): 27 to 39 s each on one H100.", "r²SCAN relaxation and single point, in our DFT code, 4 runs (155 atoms): 119 to 180 s each on 8 vCPUs (AMD EPYC, Intel Xeon).", "HSE06 relaxation and single point, in our DFT code, 4 runs (155 atoms): 21 to 31 s each on one H100.", "the whole cell's rough r²SCAN force constants, by finite differences, in our DFT code, 7 runs (155 atoms): 143 to 276 s each on one H100.", "single points in r²SCAN, HSE06, DD-PBE0, HISS, with the search for lower states, in our DFT code, 2 runs (155 atoms): 44 to 51 s each on one H100."]}